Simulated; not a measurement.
{"material": "amorphous Ge₀.₇Hf₀.₃O₂ on 4H-SiC", "family": "amorphous insulators on GaN and silicon carbide", "design": {"channel": "4H-SiC", "host": "Ge", "guest": "Hf", "share": 0.3, "nitrogen": 0}, "what": "one cell of amorphous Ge₀.₇Hf₀.₃O₂", "formula": "Hf11Ge26O74", "method": "Quenched from the melt with the learned potential PET-MAD, which also gave the vibrations, and relaxed with its cell in r²SCAN (our DFT code). The gap with vibrations is from one snapshot, so its difference from the gap at rest is noisy. A gap is at Γ. It passes over one filled level for every 20 anions, and up to as many empty ones that are spread over fewer than ten atoms. The optical permittivity is from r²SCAN in VASP.", "check_against_measurements": {"summary": "Barriers for holes were compared with 18 photoemission values from three groups, mostly of simple oxides on GaN. A change of insulator within one group's values was 0.63 eV off, against 1.03 eV for predicting no change, but among the metal oxides alone it was hardly better than predicting no change. Barriers for electrons failed the same check (1.6 eV off, no better than no change), and oxynitrides, the interface's own dipole and the other properties are unchecked.", "properties": {"barrier for holes": {"bar": "missed, with an error in a change of 0.63 eV, where 0.5 was allowed and predicting no change gives 1.03", "least_change_taken_as_resolved": "0.65 eV"}}, "failed": {"barrier for electrons": "an error in a change of 1.63 eV, against a bar of 0.50 and 1.60 for predicting no change"}}, "known_limit": "Against 12 measured cases on GaN and SiC, ten of this method's conduction edges were within about 0.8 eV, as often high as low. MgO's was about 3 eV too low, and that of an oxide of Al and Ti 1.5 eV too high. So a change in the barrier for electrons between insulators was no better than predicting none.", "caveats": ["By our own rule, a cell is partly crystallised if its cations' strongest Bragg peak is over half a perfect crystal's. Glassy ones have 0.15 to 0.4 of it, and some lie between.", "The hybrid's gaps of these glasses can miss those of real films by about 2 eV either way. Silica's is 9.9 eV against a measured 8.9 (Afanas'ev and Stesmans, 2000), and MgO's barriers on GaN are 2.3 eV for holes and 0.1 for electrons, against a measured 1.2 and 2.8 (Supardan and colleagues, 2019)."], "quench_ps": 14.4, "partly_crystallised": false, "density_g_cm3": 4.593, "optical_permittivity_zz": 2.802, "gap_ev": {"r2scan": 3.847, "hse06": 5.005, "dielectric_dependent_pbe0": 6.867, "dielectric_dependent_pbe0_with_vibrations": 6.414}, "cations": {"Ge": {"anions_around": 4.0, "median_bond_angstrom": 1.745}, "Hf": {"anions_around": 5.727, "median_bond_angstrom": 2.059}}, "largest_force_left_ev_angstrom": 0.044, "structure_from_learned_potential": {"lattice_angstrom": [[12.119, 0.0, 0.0], [0.0, 12.119, 0.0], [0.0, 0.0, 12.119]], "sites_fractional": [["O", 0.3805, 0.7397, 0.2747], ["O", 0.925, 0.3353, 0.3078], ["O", 0.7703, 0.8964, 0.3145], ["O", 0.3181, 0.9044, 0.6549], ["Ge", 0.2925, 0.1862, 0.6715], ["Ge", 0.0838, 0.5486, 0.236], ["Ge", 0.1482, 0.5183, 0.8059], ["Ge", 0.4258, 0.6333, 0.527], ["O", 0.6729, 0.3873, 0.8852], ["O", 0.4876, 0.7116, 0.6331], ["O", 0.5372, 0.2112, 0.9462], ["Ge", 0.606, 0.7661, 0.0912], ["O", 0.2484, 0.0965, 0.2395], ["O", 0.2693, 0.8825, 0.097], ["O", 0.5212, 0.6264, 0.4166], ["Hf", 0.7847, 0.9017, 0.7882], ["Ge", 0.8181, 0.846, 0.439], ["O", 0.0892, 0.1881, 0.4088], ["O", 0.6896, 0.3483, 0.5041], ["Ge", 0.5068, 0.169, 0.8141], ["O", 0.0023, 0.3635, 0.5298], ["Ge", 0.1408, 0.3849, 0.0395], ["O", 0.8669, 0.5936, 0.9741], ["Ge", 0.9576, 0.4305, 0.6466], ["O", 0.2702, 0.3787, 0.097], ["O", 0.9629, 0.5787, 0.5931], ["Ge", 0.0413, 0.9061, 0.9093], ["O", 0.704, 0.2485, 0.2851], ["O", 0.3668, 0.1975, 0.7957], ["O", 0.2254, 0.5723, 0.2618], ["O", 0.6151, 0.7108, 0.226], ["O", 0.8071, 0.5459, 0.4128], ["O", 0.0851, 0.8135, 0.6024], ["Ge", 0.4972, 0.6476, 0.2744], ["O", 0.6285, 0.6533, 0.0017], ["O", 0.46, 0.4444, 0.9566], ["O", 0.6496, 0.5412, 0.5801], ["O", 0.6351, 0.1266, 0.4691], ["O", 0.7966, 0.0137, 0.9028], ["Ge", 0.5677, 0.351, 0.9772], ["Hf", 0.9848, 0.7298, 0.6968], ["Hf", 0.6062, 0.0685, 0.6154], ["O", 0.6965, 0.5885, 0.7833], ["O", 0.3179, 0.6623, 0.0137], ["O", 0.1699, 0.7946, 0.3328], ["O", 0.8401, 0.1927, 0.051], ["O", 0.3607, 0.942, 0.385], ["O", 0.3712, 0.1197, 0.5672], ["Hf", 0.9299, 0.3006, 0.1385], ["O", 0.8017, 0.4105, 0.1423], ["Hf", 0.361, 0.5126, 0.0611], ["Ge", 0.9354, 0.6934, 0.0567], ["O", 0.9633, 0.8839, 0.78], ["O", 0.1681, 0.899, 0.8442], ["O", 0.6828, 0.8872, 0.0936], ["O", 0.5798, 0.3499, 0.1198], ["O", 0.3958, 0.4955, 0.5474], ["Hf", 0.1637, 0.9478, 0.6872], ["Ge", 0.2646, 0.687, 0.3422], ["O", 0.4968, 0.4161, 0.7273], ["Hf", 0.0688, 0.8863, 0.4425], ["Ge", 0.7426, 0.6464, 0.9116], ["Ge", 0.3654, 0.4339, 0.6742], ["O", 0.0646, 0.4261, 0.1647], ["O", 0.2788, 0.5276, 0.7451], ["O", 0.8263, 0.406, 0.6916], ["Hf", 0.2597, 0.9346, 0.2527], ["O", 0.5181, 0.0263, 0.7769], ["O", 0.8897, 0.9788, 0.1292], ["O", 0.6, 0.2149, 0.7099], ["Ge", 0.3531, 0.801, 0.0109], ["Ge", 0.7241, 0.2272, 0.4251], ["O", 0.4515, 0.542, 0.1912], ["O", 0.709, 0.7809, 0.5028], ["Ge", 0.6816, 0.4826, 0.4489], ["O", 0.8245, 0.7524, 0.6823], ["O", 0.0749, 0.6413, 0.7947], ["O", 0.0256, 0.1728, 0.184], ["Ge", 0.3569, 0.9792, 0.5226], ["Ge", 0.6852, 0.3742, 0.2136], ["O", 0.1854, 0.9756, 0.5138], ["Ge", 0.9317, 0.5992, 0.4482], ["Ge", 0.969, 0.269, 0.4238], ["Ge", 0.1125, 0.1229, 0.2805], ["O", 0.0928, 0.9757, 0.3008], ["O", 0.9182, 0.9396, 0.4842], ["O", 0.0605, 0.4198, 0.7459], ["O", 0.1775, 0.4916, 0.9447], ["Ge", 0.8789, 0.0638, 0.0105], ["O", 0.8563, 0.1884, 0.4688], ["O", 0.1751, 0.1093, 0.6997], ["Hf", 0.4671, 0.8688, 0.7382], ["O", 0.4986, 0.9447, 0.5731], ["O", 0.0145, 0.0377, 0.9572], ["O", 0.7877, 0.7813, 0.9036], ["O", 0.6285, 0.4676, 0.3149], ["Ge", 0.8004, 0.8799, 0.1756], ["O", 0.0418, 0.5505, 0.3736], ["O", 0.0418, 0.6448, 0.1413], ["O", 0.9341, 0.7434, 0.429], ["O", 0.8459, 0.7436, 0.1578], ["Hf", 0.6629, 0.4181, 0.7277], ["O", 0.032, 0.3079, 0.9982], ["O", 0.3906, 0.8342, 0.8741], ["Hf", 0.6681, 0.7015, 0.6413], ["O", 0.0155, 0.7928, 0.9908], ["O", 0.4768, 0.822, 0.0815], ["O", 0.2968, 0.6841, 0.4831], ["O", 0.2779, 0.3246, 0.6365], ["O", 0.6266, 0.821, 0.7527], ["O", 0.7378, 0.9952, 0.6601]]}, "structure_after_r2scan": {"lattice_angstrom": [[12.409, 0.052, 0.009], [0.052, 12.417, -0.387], [0.009, -0.387, 11.828]], "sites_fractional": [["O", 0.3689, 0.7441, 0.2823], ["O", 0.9363, 0.3351, 0.3041], ["O", 0.7431, 0.8758, 0.3184], ["O", 0.3309, 0.9167, 0.6318], ["Ge", 0.3191, 0.1921, 0.6731], ["Ge", 0.0858, 0.5544, 0.2409], ["Ge", 0.1475, 0.5342, 0.8128], ["Ge", 0.41, 0.6376, 0.5362], ["O", 0.6844, 0.3868, 0.8773], ["O", 0.4876, 0.7183, 0.6332], ["O", 0.5632, 0.2121, 0.9479], ["Ge", 0.6009, 0.7456, 0.0996], ["O", 0.2376, 0.0822, 0.2289], ["O", 0.2719, 0.8704, 0.0915], ["O", 0.4837, 0.6027, 0.4122], ["Hf", 0.7805, 0.8922, 0.7991], ["Ge", 0.801, 0.8268, 0.4375], ["O", 0.09, 0.1893, 0.4004], ["O", 0.6847, 0.3453, 0.5135], ["Ge", 0.5266, 0.1693, 0.8129], ["O", 0.0158, 0.3671, 0.5301], ["Ge", 0.127, 0.4058, 0.0232], ["O", 0.8819, 0.6008, 0.9666], ["Ge", 0.9618, 0.4397, 0.6451], ["O", 0.2636, 0.3937, 0.0439], ["O", 0.9613, 0.5811, 0.5955], ["Ge", 0.0372, 0.9023, 0.9129], ["O", 0.7115, 0.2532, 0.2872], ["O", 0.396, 0.2162, 0.7959], ["O", 0.2207, 0.5824, 0.2742], ["O", 0.5952, 0.6998, 0.2374], ["O", 0.8175, 0.5102, 0.4245], ["O", 0.079, 0.8169, 0.5937], ["Ge", 0.4735, 0.643, 0.2721], ["O", 0.6464, 0.6328, 0.0146], ["O", 0.4774, 0.4359, 0.9446], ["O", 0.6436, 0.542, 0.578], ["O", 0.6599, 0.1202, 0.468], ["O", 0.7866, 0.0054, 0.9196], ["Ge", 0.5859, 0.3525, 0.9736], ["Hf", 0.9895, 0.7345, 0.6907], ["Hf", 0.6301, 0.0624, 0.6137], ["O", 0.7008, 0.5858, 0.7844], ["O", 0.3151, 0.6584, 0.9747], ["O", 0.1633, 0.8045, 0.3426], ["O", 0.8401, 0.1943, 0.0534], ["O", 0.3472, 0.9514, 0.3857], ["O", 0.3976, 0.1229, 0.5639], ["Hf", 0.9393, 0.2995, 0.1327], ["O", 0.8124, 0.4076, 0.1445], ["Hf", 0.3627, 0.5142, 0.0226], ["Ge", 0.9482, 0.6988, 0.0579], ["O", 0.9489, 0.8695, 0.7955], ["O", 0.1518, 0.9127, 0.8315], ["O", 0.6662, 0.8688, 0.1005], ["O", 0.5931, 0.3586, 0.1192], ["O", 0.3557, 0.5232, 0.5861], ["Hf", 0.1788, 0.9594, 0.6759], ["Ge", 0.2556, 0.6998, 0.3549], ["O", 0.5081, 0.4191, 0.7131], ["Hf", 0.0448, 0.8961, 0.4431], ["Ge", 0.7522, 0.642, 0.9168], ["Ge", 0.3708, 0.434, 0.6925], ["O", 0.073, 0.4314, 0.165], ["O", 0.2864, 0.4922, 0.8059], ["O", 0.8324, 0.4147, 0.6846], ["Hf", 0.2485, 0.9278, 0.2505], ["O", 0.5257, 0.0288, 0.7691], ["O", 0.853, 0.9953, 0.1553], ["O", 0.6181, 0.2082, 0.7075], ["Ge", 0.3531, 0.7919, 0.9963], ["Ge", 0.7333, 0.2279, 0.4281], ["O", 0.4317, 0.5488, 0.1684], ["O", 0.6986, 0.7615, 0.5031], ["Ge", 0.6851, 0.4727, 0.4526], ["O", 0.8241, 0.7447, 0.6814], ["O", 0.102, 0.658, 0.7709], ["O", 0.0255, 0.1674, 0.1708], ["Ge", 0.3952, 0.9853, 0.5169], ["Ge", 0.6983, 0.3732, 0.2143], ["O", 0.1203, 0.0038, 0.5313], ["Ge", 0.9249, 0.5922, 0.4491], ["Ge", 0.9769, 0.2737, 0.4211], ["Ge", 0.105, 0.1149, 0.2701], ["O", 0.0828, 0.9738, 0.2952], ["O", 0.8922, 0.9269, 0.481], ["O", 0.0638, 0.4372, 0.7449], ["O", 0.1188, 0.5294, 0.9566], ["Ge", 0.8682, 0.0605, 0.0276], ["O", 0.8652, 0.2022, 0.4699], ["O", 0.2148, 0.1113, 0.7108], ["Hf", 0.4724, 0.8723, 0.7323], ["O", 0.5236, 0.9414, 0.5594], ["O", 0.0012, 0.0233, 0.9816], ["O", 0.7776, 0.7773, 0.9115], ["O", 0.6336, 0.4654, 0.3171], ["Ge", 0.7843, 0.8794, 0.1784], ["O", 0.0392, 0.5495, 0.3785], ["O", 0.0376, 0.6525, 0.1581], ["O", 0.9134, 0.7291, 0.424], ["O", 0.8546, 0.7579, 0.1533], ["Hf", 0.6712, 0.4188, 0.7185], ["O", 0.0309, 0.3132, 0.9882], ["O", 0.3883, 0.8423, 0.8642], ["Hf", 0.6703, 0.6963, 0.6484], ["O", 0.0321, 0.7896, 0.9933], ["O", 0.4733, 0.7883, 0.0702], ["O", 0.2895, 0.7022, 0.4979], ["O", 0.2977, 0.323, 0.6339], ["O", 0.6247, 0.8228, 0.757], ["O", 0.7483, 0.984, 0.6677]]}, "run_times": ["r²SCAN and HSE06 on the channel's crystal in our DFT code (8 atoms): 8 s on 16 vCPUs (Intel Xeon).", "melt, quench and vibrations of the glass with PET-MAD, 6 runs (111 atoms): 2,242 to 2,909 s each on 4 vCPUs (AMD EPYC).", "r²SCAN relaxation of the glass in our DFT code, 6 runs (111 atoms): 162 to 898 s each on 16 vCPUs (AMD EPYC).", "levels of the glass in our DFT code, once with HSE06 and twice with dielectric-dependent PBE0, 6 runs (111 atoms): 508 to 974 s each on 16 vCPUs (AMD EPYC).", "melt and quench of the insulator on the channel with PET-MAD, 10 runs (282 atoms): 1,278 to 1,921 s each on 16 vCPUs (AMD EPYC).", "r²SCAN relaxation of the stack in our DFT code, 10 runs (378 atoms): 232 to 785 s each on 16 vCPUs (Intel Xeon)."]}